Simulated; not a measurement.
{"formula": "ZrB2", "space_group": "P6/mmm", "property": "relaxed structure and ground state", "method": {"name": "rev-vdW-DF2", "program": "VASP 6.6.1", "in_general": "The crystal is relaxed with density functional theory in VASP, a plane-wave PAW code, using rev-vdW-DF2, a nonlocal van der Waals functional, with spin. DFT starts from a learned potential's guess (PET-MAD or PET-OMat) where that lies near the starting structure, and from the starting structure too where the guess goes far. A few collinear magnetic orders are tried wherever a moment survives, and the relaxation keeps the starting symmetry unless such an order lowers it. All this is at 0 K, for perfectly ordered crystals, without zero-point energy, spin–orbit coupling or a Hubbard U. VASP gives the energies, forces and stresses, and our own optimiser moves the atoms and the cell, with the stress corrected for the finite cutoff."}, "values": {"volume_Å3_per_atom": 10.22, "density_g_per_cm3": 6.11, "formation_energy_eV_per_atom": -1.05, "band_gap_eV": 0.0, "magnetic_order": "none"}, "structure": {"cell": {"a": 3.164, "c": 3.538}, "sites": [["Zr", "1a", 0, 0, 0], ["B", "2d", "1/3", "2/3", 0.5]], "relaxed_in": "rev-vdW-DF2", "starting_structure": "a measured one from the Crystallography Open Database", "before_relaxation": {"space_group": "P6/mmm", "cell": {"a": 3.165, "c": 3.52}, "sites": [["Zr", "1a", 0, 0, 0], ["B", "2d", "1/3", "2/3", 0.5]]}}, "measured": ["Measured at an unlisted temperature: a = 3.165 Å and c = 3.520 Å (Inorganic Materials (USSR) 8, 669, 1972; COD 1510856). The relaxed volume is 0.5% larger."], "notes_on_the_results": {"notes": ["Relaxed ZrB₂: space group P6/mmm, 3 atoms in the primitive cell, 10.22 Å³ per atom, 6.11 g/cm³", "Neighbours: Zr has 12 B at 2.54 Å and 8 Zr (6 at 3.16 and 2 at 3.54 Å). B has 3 B at 1.83 Å and 6 Zr at 2.54 Å.", "Formation energy: −1.050 eV per atom, from hcp Zr (space group P6_3/mmc) and α-rhombohedral B (space group R-3m).", "Magnetism: no moments. No lower state came from starting with parallel spins.", "Band gap (rev-vdW-DF2): none, so it is a metal. Its electrons could fill whole bands, but these overlap the next by at least 1.38 eV. The density of states at the Fermi level, averaged over about 0.1 eV, is 0.09 per eV per atom."]}, "run_times": {"this_calculation": ["VASP, rev-vdW-DF2 single point, 3 runs (3 atoms, light settings): from 13 s (900 k-points, spin-polarised) to 14 s (900 k-points) on 16 vCPUs, summing to 41 s.", "The learned potential PET-OMat, finite-difference Hessian to precondition DFT's relaxation, 2 runs (3 atoms): 11 s each on 4 vCPUs (AMD EPYC).", "VASP, rev-vdW-DF2 relaxation, 2 runs (3 atoms, 3 steps): 40 s (900 k-points) and 55 s (4,335 k-points) on 16 vCPUs.", "VASP, rev-vdW-DF2 single point with band energies (3 atoms, 1,617 k-points, bands at 288 k-points): 31 s on 16 vCPUs (AMD EPYC).", "Together these used 46 vCPU-minutes."]}}